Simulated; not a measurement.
{"formula": "BaHgSbH", "space_group": "P3m1", "property": "electric field gradients and quadrupole couplings", "method": {"name": "r²SCAN+rVV10", "program": "dft", "known_error": "These runs use's own PAW data, which differ from the ground state's."}, "notes": ["The gradients are for atoms at rest. Vzz is the tensor's principal value of largest size. A coupling is the size of eQVzz/h, for the isotope's tabulated quadrupole moment Q (Stone, IAEA, INDC(NDS)-0833, 2021).", "Spin–orbit coupling is left out, which can move the gradients at and beside Hg and Sb. In our tests it moved some heavy elements' by next to nothing, and Bi's in Bi₂Se₃ by over half.", "We haven't compared a gradient at Hg with measurement, so the known error doesn't cover it.", "Our tests had no ²H.", "The remaining notes are on the crystal's structure and ground state.", "The ground state's two gaps alone don't show whether spin–orbit coupling has inverted the bands.", "With spin–orbit coupling a gap in r²SCAN+rVV10 is usually too narrow, unless the bands are inverted, so it needn't be nearer the real one than the gap without."], "caution": "The crystal's structure or ground state is in some doubt; see the notes after the results.", "structure": {"cell": {"a": 4.744, "c": 5.22}, "sites": [["Ba", "1a", 0, 0, 0], ["Hg", "1b", "1/3", "2/3", 0.4243], ["Sb", "1c", "2/3", "1/3", 0.5627], ["H", "1b", "1/3", "2/3", 0.0596]], "relaxed_in": "r²SCAN+rVV10", "starting_structure": "a calculated one from the Alexandria database"}, "values": {"sites": {"Ba": {"Vzz_1e21_V_per_m2": 5.65, "asymmetry": 0.0, "isotope": "137Ba", "quadrupole_coupling_size_MHz": 32.2, "highest_NQR_line_MHz": 16.1}, "Hg": {"Vzz_1e21_V_per_m2": -6.61, "asymmetry": 0.0, "Vzz_axis": "along c (towards a neighbouring H)", "isotope": "201Hg", "quadrupole_coupling_size_MHz": 61.8, "highest_NQR_line_MHz": 30.9}, "Sb": {"Vzz_1e21_V_per_m2": -22.8, "asymmetry": 0.0, "isotope": "121Sb", "quadrupole_coupling_size_MHz": 299, "highest_NQR_line_MHz": 89.6}, "H": {"Vzz_1e21_V_per_m2": 0.25, "asymmetry": 0.0, "isotope": "2H", "quadrupole_coupling_size_MHz": 0.017, "highest_NQR_line_MHz": 0.013}}}, "ground_state": {"method": "r²SCAN+rVV10", "program": "dft", "energy_above_hull_meV_per_atom": 0, "magnetic_order": "none"}, "notes_on_the_results": {"notes": ["The remaining notes are on the crystal's structure and ground state.", "In r²SCAN+rVV10, a gap as narrow as this crystal's is often half the real one, or less."]}, "run_times": {"this_property": ["r²SCAN+rVV10 single point with electric field gradients (4 atoms, 448 k-points): 20 s on 4 vCPUs (Intel Xeon)."]}}